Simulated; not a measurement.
{"formula": "RbIn5S8", "space_group": "C2/m", "property": "point defect", "of": {"defect": "S vacancy", "site": ["S", "4i", 0.3345, 0, 0.0209]}, "method": {"name": "HSE06 supercell at one k-point, with the atoms held where r²SCAN left them after a search in PBEsol, and corrected for its size", "program": "VASP 6.6.1, with our DFT code for the band gap and the permittivities, and pydefect 0.10.1 for the correction", "known_error": "Seven anion vacancies' levels were 0.5 eV from measured ones on average."}, "notes": ["The remaining notes are on the crystal's structure and ground state.", "The gap in r²SCAN is typically 20 to 30% too narrow, by our tests."], "caution": "Some of these results are doubtful; see the notes after them.", "values": {"host_band_gap_eV": 2.33, "stable_charges": null, "transition_levels": [{"charges": "+2/0", "above_valence_band_eV": null, "below_conduction_band_eV": null}]}, "structure": {"cell": {"a": 19.122, "b": 3.883, "c": 9.346, "beta": 103.11}, "sites": [["Rb", "2a", 0, 0, 0], ["In", "2d", 0, 0.5, 0.5], ["In", "4i", 0.1484, 0, 0.4224], ["In", "4i", 0.2111, 0, 0.8389], ["S", "4i", 0.0837, 0, 0.6313], ["S", "4i", 0.2634, 0, 0.3469], ["S", "4i", 0.3345, 0, 0.0209], ["S", "4i", 0.4264, 0, 0.705]], "relaxed_in": "r²SCAN", "starting_structure": "a calculated one from the Materials Project"}, "ground_state": {"method": "r²SCAN", "program": "our DFT code", "energy_above_hull_meV_per_atom": 0, "magnetic_order": "none"}, "notes_on_the_results": {"notes": ["Charges from +2 to 0 were calculated, in a supercell of 56 atoms whose images lie 11.2 Å apart. There, at one mean-value k-point, away from Γ, VASP relaxed nine defect structures with PBEsol, and then, with r²SCAN, the best at each charge that the defect held. A relaxation stops, often at its first step in the second functional, once it is predicted to gain under 4 meV more in the first or 8 meV in the second, and that gain is counted. One that runs out of steps may have up to 50 meV left. The size correction (after Kumagai and Oba) uses a static permittivity of 16 to 29 by axis. Of three sites it is on the one that is lowest at a charge of +2, by 0.19 and 0.25 eV in PBEsol. Its other charges were started only there, and on another site its levels may differ. Of the four sites that S has, only three were calculated.", "VASP then ran HSE06 on four of the defect's structures and on the perfect cell, with the atoms held. Those are the states that were stable in r²SCAN or might become so, and the hybrid hasn't tested any other charge. The valence-band top is the perfect cell's highest level, moved by r²SCAN's step from its k-point to the true top, and the gap of 2.3 eV is HSE06's by our DFT code.", "As the Fermi level rises through the gap, the defect's charge seems to go from +2 to 0. (+2/0) isn't settled: at a charge of +1, the study in r²SCAN, with self-interaction taken out, traps its electron, and the hybrid binds it less than that study does, and by under 0.6 eV if at all, on a structure from that study. Whatever that state's energy, the charges +2 and 0 cross 2.02 eV above the valence-band top and 0.31 eV below the conduction-band bottom. The charge of 0 may not be stable at all, since the state at a charge of +1 may lie lower. No negative state was found to be stable in the gap.", "Counting from the valence-band top, the study from r²SCAN's energies, in the same gap, has (+2/+1) at 1.88 eV; (+1/0) at 1.97 eV. That study's energy at a charge of +1 isn't plain r²SCAN's, whose self-interaction tends to spread a carrier. The trapped electron's energy is taken from its orbital, as calculated in the same structure without that carrier. Not all of that study's levels are settled.", "At a charge of +2, its 3 nearest In (at first 2.59 Å away) move about 0.4 Å outwards. At a charge of 0, its 3 nearest In (at first 2.59 Å away) move by up to 0.4 Å outwards and 0.9 Å inwards.", "With self-interaction taken out, the study in r²SCAN traps an electron 0.45 eV from the conduction-band bottom, at a charge of +1. Methods can differ by half an eV or more on such a carrier, even on one structure.", "No run was made at a negative charge, since the search stops where PBEsol shows no level of the defect's own for more electrons, so such a state isn't ruled out.", "These further numbers aren't settled. A state at a charge of +1 isn't counted, since a carrier is bound less than in r²SCAN with its self-interaction taken out. If it is counted, then by HSE06's own states, at +2, +1 and 0, the metastable (+2/+1) lies 0.02 eV below the conduction-band bottom.", "The study in r²SCAN has these doubts, which the hybrid hasn't tested. A separate search, for the crystal's doping limits, found this defect lower, with a formation energy at the valence-band top of 3.74 eV at a charge of −1, though perhaps on another site. So a stable charge or a level may be missing or wrong here."]}, "run_times": {"this_property": ["Our DFT code, r²SCAN single point (14 atoms, 24 k-points): 11 s on 4 vCPUs (Intel Xeon).", "Our DFT code, HSE06 single point with band energies (14 atoms, 36 k-points, bands at 3 k-points): 2.3 min on 16 vCPUs (Intel Xeon).", "Our DFT code, r²SCAN single point with band energies (14 atoms, 60 k-points, bands at 4 k-points): 16 s on 4 vCPUs (Intel Xeon).", "Our DFT code, r²SCAN DFPT Γ-point phonons, permittivity and Born charges with their ground state (14 atoms, 60 k-points, further k-points of its own for the field's response): 54 s on 16 vCPUs (AMD EPYC).", "Our DFT code, r²SCAN DFPT Γ-point phonons with their ground state (14 atoms, 192 k-points): 65 s on 16 vCPUs (AMD EPYC).", "pydefect, finite-size charge corrections, 17 runs: 2 to 3 s each on 4 vCPUs, summing to 43 s.", "Its runs, timed or not, include those on the perfect crystal, and the semilocal search for the defect's structures."]}}